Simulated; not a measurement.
{"step": "SiClF2* → SiF2* + Cl*", "face": "NiSi(010)", "about": "Part of a network of reactions for the thermal atomic layer deposition of NiSi on itself. The slab was cut from the crystal at rev-vdW-DF2's lattice (a = 5.156, b = 3.364, c = 5.600 Å), and is 6.7 Å thick, with its lowest 40% of atoms held and Ni and Si outermost. In rev-vdW-DF2 its surface energy is 16% above that of the lowest face that was tried, (111), at chemical potentials midway between those of the film's equilibria with its two neighbouring solids. In rev-vdW-DF2's tests of this slab with Cl, CO and an adatom, a finer k-mesh than the energies' moved an energy of adsorption by up to 0.01 eV (0.9%), a wider cell (where the site was the same) by 0.05 eV (3.9%), and more held layers by 0.03 eV (2.3%), where the percentages are of those energies' mean size. Large adsorbates in the wide cell also shift the top atoms sideways, by up to 0.5 Å, which those tests don't cover. ", "method": "Plane-wave PAW DFT in our DFT code. rev-vdW-DF2 made the structures and vibrations, from starts that learned potentials proposed, and r²SCAN+rVV10, optB88-vdW and RPBE are single points on those structures. optB88-vdW is close kin to rev-vdW-DF2, so their agreement shows little, and RPBE has no dispersion, so it binds large fragments too weakly. A star marks what is adsorbed. Each fragment is alone in its cell on a clean face, where a film that grows is crowded and rough. Energies are electronic, with no zero-point energy unless they say so. The slab is Ni40Si40, with its lowest 32 atoms held, in a cell of 1.16 nm² by 22.5 Å, with a dipole correction. Its k-mesh is 2×2 shifted for structures and 3×3 shifted for energies, which are extrapolated from a Gaussian smearing of 0.2 eV. Each energy had a search for lower electronic states. rev-vdW-DF2's also tested for a magnet, and the other methods have spin only where it found one. Wavenumbers are with the slab held still, so by the reduced mass the stretch of a bond to one of its atoms is too low, by up to about half where that atom is much the lighter. Reactants and products are each at their lowest found, and apart, from runs that aren't among those timed here. Atoms count as bonded within 1.22 times the sum of their covalent radii plus 0.1 Å, and hollows of different stacking aren't told apart.", "search": "The learned potential PET-MAD began 18 scans and 40 guesses with the bonds half made, and refined the lowest, which it also tried at 24 other places. Another learned potential climbed from 32 copies of the lowest tops. DFT tried 3 of the lowest paths, and a lower one may exist. Moves between sites and conformers are taken to be faster than the step. One calculator jumped between all these structures, which is the likely cause of any warning on its trajectory's energy.", "known_errors": ["Against 15 barriers of small molecules on Ru, Rh, Ir and NiAl, derived from measurements (three are those of functionals that match molecular beams, one of them RPBE), the mean absolute error was 0.41 eV (46% of the mean size) in rev-vdW-DF2, 0.50 (55%) in r²SCAN+rVV10, 0.35 (39%) in optB88-vdW and 0.16 (18%) in RPBE. On average rev-vdW-DF2 put the 7 from the gas 0.56 eV (77%) too low, the 5 splittings on the surface 0.29 eV (31%) too low and the 3 recombinations 0.28 eV (22%) too high. In rev-vdW-DF2, 29 differences between them of over 0.2 eV (0.87 on average) were 58% off, and 86% had the right sign. So rev-vdW-DF2 missed our pass mark (0.2 eV and 25%, with differences under 50% off and 85% right in sign). RPBE met it. Trends between faces are barely tested. No measured case had a halogen, a precursor or a large ligand, or was on Mo or a silicide.", "A random 162 steps were searched again on PET-MAD alone, about three times as hard and from another seed. In rev-vdW-DF2 its top was over 0.1 eV lower (about 14% of a typical barrier) in 24, and that much higher in 11. Only 10 of the lower ones were converged saddles that lead to the products, and those were at most 0.5 eV lower.", "As a test of the program alone, VASP made r²SCAN+rVV10 single points on the same structures for 1099 steps of smaller fragments without spin. Its barriers differed from our DFT code's by a mean 0.004 eV (0.6% of their mean size), and by at most 0.03."], "outcome": "The top is a saddle that was converged on DFT's forces, with a negative curvature along its mode. DFT relaxations from its two sides gave the structures before and after it. Those could stop at 0.05 eV/Å, so either may be a shelf and no true minimum.", "top_above_the_reactants_eV": {"rev-vdW-DF2": 0.11, "r²SCAN+rVV10": 0.19, "optB88-vdW": 0.16, "RPBE": 0.2, "range": "0.09 eV, 55% of their mean size (0.08 eV without RPBE)"}, "reaction_energy_eV": {"rev-vdW-DF2": -0.42, "r²SCAN+rVV10": -0.53, "optB88-vdW": -0.39, "RPBE": -0.44, "range": "0.14 eV, 31% of their mean size (0.14 eV without RPBE)", "signs": "agree"}, "rates": {"about": "By transition-state theory, at kT/h over the highest in free energy of the top and the two sides, with no tunnelling, diffusion or count of equivalent paths. Where two fragments meet, a constant is per site, and is to be multiplied by both coverages. The adsorbate's atoms vibrate harmonically on a rigid slab, with imaginary modes and those under 50 cm⁻¹ raised to that, which understates the entropy of what is loosely bound.", "°C": [200, 300, 400], "forward": {"rev-vdW-DF2_zero_point_change_to_the_top_eV": -0.03, "rev-vdW-DF2_prefactor_over_the_top_at_300_°C_per_s": "4.7e+12", "log10_rate_constant_per_s": {"rev-vdW-DF2": [11.7, 11.9, 12.0], "r²SCAN+rVV10": [10.9, 11.2, 11.5], "optB88-vdW": [11.2, 11.5, 11.7], "RPBE": [10.8, 11.2, 11.4], "range": [0.9, 0.7, 0.6], "range_without_RPBE": [0.8, 0.7, 0.5]}}, "backward": {"rev-vdW-DF2_zero_point_change_to_the_top_eV": -0.01, "rev-vdW-DF2_prefactor_over_the_top_at_300_°C_per_s": "4.4e+12", "log10_rate_constant_per_s": {"rev-vdW-DF2": [7.1, 8.1, 8.8], "r²SCAN+rVV10": [5.1, 6.4, 7.4], "optB88-vdW": [6.9, 7.9, 8.7], "RPBE": [6.0, 7.2, 8.0], "range": [2.0, 1.7, 1.4], "range_without_RPBE": [2.0, 1.7, 1.4]}}}, "in_rev-vdW-DF2": {"apart": {"SiClF2*": "Si to 1 Si; Cl to 1 Ni", "Cl*": "Cl to 1 Si", "SiF2*": "Si to 2 Si"}, "along_the_path": {"before": {"eV_against_the_top_on_the_structures_mesh": -0.02, "parting_Si2–Cl4_Å": 2.44, "bonded": "Si to 1 Ni and 1 Si; Cl to 1 Si"}, "top": {"eV_against_the_top_on_the_structures_mesh": 0.0, "parting_Si2–Cl4_Å": 2.81, "bonded": "Si to 1 Ni; Cl to 1 Si"}, "after": {"eV_against_the_top_on_the_structures_mesh": -0.25, "parting_Si2–Cl4_Å": 3.83, "bonded": "Si to 2 Ni; Cl to 1 Si"}}, "at_the_top": {"bonds_to_the_slab_Å": {"Si2–Ni(s)": [2.15], "Cl4–Si(s)": [2.19]}, "own_bonds_Å": {"F1–Si2": 1.61, "Si2–F3": 1.6}, "bader_charge_e": -0.5, "bader_charges_e": {"F1": -0.86, "Si2": 1.93, "F3": -0.85, "Cl4": -0.72}, "work_function_eV": {"clean": 5.01, "with_it": 5.27}, "d_band_centre_of_the_bonded_atoms_when_clean_eV": -1.77, "largest_move_of_a_slab_atom_Å": 0.18, "wavenumbers_cm-1": "40i 42 66 78 110 154 184 206 284 366 824 868", "structure_Å": "F1 0.00 0.00 2.66; Si2 1.19 -0.90 2.07; F3 2.03 -1.27 3.37; Cl4 -0.50 -3.13 2.08; Ni(s) 1.82 -1.21 0.04; Si(s) 0.33 -2.92 0.07"}}, "run_times": ["a search for a fragment's poses with the learned potential PET-MAD (84 atoms): 415 s on 16 vCPUs (Intel Xeon).", "a search for a step's saddles with the learned potential PET-MAD (84 atoms): 1,026 s on 16 vCPUs (Intel Xeon).", "rev-vdW-DF2 search for a saddle and its ends in our DFT code, with the learned potential PET-MAD choosing the steps, 2 runs (84 atoms): 292 to 765 s each on 16 vCPUs (Intel Xeon).", "rev-vdW-DF2 relaxation of a slab in our DFT code (80 atoms): 40 s on 16 vCPUs (Intel Xeon).", "rev-vdW-DF2 single point on a slab in our DFT code, with a search for lower electronic states, 3 runs (80 to 84 atoms): 25 to 316 s each on 16 vCPUs (AMD EPYC, Intel Xeon).", "r²SCAN+rVV10 single point on a slab in our DFT code, with a search for lower electronic states, 2 runs (80 to 84 atoms): 243 to 303 s each on 16 vCPUs (Intel Xeon).", "optB88-vdW single point on a slab in our DFT code, with a search for lower electronic states, 2 runs (80 to 84 atoms): 48 to 103 s each on 16 vCPUs (Intel Xeon).", "RPBE single point on a slab in our DFT code, with a search for lower electronic states, 2 runs (80 to 84 atoms): 28 to 33 s each on 16 vCPUs (AMD EPYC, Intel Xeon).", "searches for saddles and their ends with a learned potential, and not DFT (84 atoms): 29 s on one shared H100.", "rev-vdW-DF2 force constants of an adsorbate by finite differences in our DFT code (84 atoms): 567 s on 16 vCPUs (AMD EPYC)."]}